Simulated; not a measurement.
{"material": "RuB₂ on SiGe(001)", "family": "metallic compounds on silicon and germanium", "design": {"semiconductor": "SiGe", "face": "(001)", "contact": "RuB2"}, "name": "RuB₂ on SiGe(001)", "semiconductor": "SiGe", "semiconductor_face": "(001)", "contact": "RuB2", "contact_structure": "relaxed from COD 1510818", "contact_space_group": "Pmmn", "spin": "none, so any magnetic order is left out", "terminating_element": null, "segregated_element": null, "method": "Periodic cells of alternating semiconductor and contact, each with two interfaces and its own orientation of the contact, which takes the strain. The learned potential PET-MAD chose each cell's endings and arrangement. Our DFT code then relaxed all but the semiconductor's middle in r²SCAN (PAW, 480 eV). A barrier joins r²SCAN's Fermi level to the bulk's HSE06 band edges through the electrostatic potential in that middle, with spin–orbit coupling in the valence edge. It and the interface energy are means of the cell's two interfaces. The interface energy is against the bulk semiconductor and the strained contact, whose strain energy is the learned potential's, at the chemical potentials given, which are in the middle of any range that is left free, and against the pure element for any added atoms. That with no reservoir has each cell at the potentials that favour it least, of those that the two crystals allow. A relaxation has settled once its forces are under 0.12 eV/Å and the next step promises under 0.03 eV, or once they are under 0.35 eV/Å and two steps have gained under 0.03 eV.", "check_against_measurements": {"summary": "This method failed its comparison with measurements on such contacts. Against published barriers of 12 compound contacts on Si and Ge, half of them sputtered nitrides and most with one reading, it was 0.30 eV off (root mean square). The difference between two contacts was 0.36 eV off, which is worse than the 0.26 eV of predicting none, and had the right sign in only 7 of 18 pairs that differ by 0.2 eV or more. Three of the nitrides, including the worst miss, had an amorphous layer at the interface, which the calculation lacks, but it fails without them too. SiGe and interface energies are unchecked. So these values are this method's, and aren't known to be a real contact's.", "properties": {}}, "notes": ["every interface is clean and at 0 K; the search lets the outer 3 to 4 Å of each crystal mix, which for a reactive metal can take up most or all of the contact, as that may be only 11 Å thick", "the search is short and can miss the lowest arrangement, and the barriers have no image lowering or band bending", "the k-mesh is shifted to leave out the zone's centre, so states at a band's very edge aren't sampled; a negative barrier means that the Fermi level lies in the band, and its size is rough", "VASP supplied the band edges' small steps from the k-mesh to the true extrema, and the spin–orbit shift", "SiGe is an ordered crystal, which stands for the alloy with equal parts"], "caution": "Some of these results are doubtful; see the notes after them.", "electron_barrier_eV": 0.66, "hole_barrier_eV": 0.38, "hse06_band_gap_eV": 1.03, "interface_energy_J_per_m2": 1.19, "interface_energy_with_no_reservoir_J_per_m2": 1.62, "values_are": "means over the cells", "cells_without_a_result": 0, "barrier_standard_error_eV": 0.07, "barrier_standard_error_is": "from the 0.14 eV by which such a contact's cells usually scatter", "chemical_potentials_against_the_elements_eV": {"Si": 0.01, "Ge": 0.01, "Ru": -0.47, "B": -0.23}, "cells": [{"contact_face": "(001)", "contact_strains_percent": [1.9, -2.9], "area_angstrom2": 92.2, "formula": "B84Ge55Ru56Si61", "electron_barrier_eV": 0.71, "hole_barrier_eV": 0.33, "interface_energy_J_per_m2": 1.21, "rough_electron_barriers_at_the_semiconductors_upper_and_lower_faces_from_the_field_in_its_middle_eV": [0.63, 0.78], "k_mesh": [6, 2, 1], "largest_force_eV_per_angstrom": 0.09, "relaxation_settled": true, "thickest_mixed_layer_angstrom": 0.8, "contact_atoms": 140, "contact_atoms_over_3.6_angstrom_from_the_semiconductors": 86, "structure_from_the_learned_potential": {"lattice_angstrom": [[3.921, 3.921, 0.0], [-11.762, 11.762, 0.0], [5.277, -1.599, 40.315]], "species": ["B", "B", "B", "B", "B", "B", "B", "B", "B", "B", "B", "B", "B", "B", "B", "B", "B", "B", "B", "B", "B", "B", "B", "B", "B", "B", "B", "B", "Ru", "Ru", "Ru", "Ru", "Ru", "Ru", "Ru", "Si", "Ru", "Ru", "Ru", "Ru", "Ru", "Ru", "Si", "Si", "Ge", "Si", "Si", "Si", "Ge", "Ge", "Ge", "Ge", "Ge", "Ge", "Si", "Si", "Si", "Si", "Si", "Si", "Ge", "Ge", "Ge", "Ge", "Ge", "Ge", "Si", "Si", "Si", "Si", "Si", "Si", "Ge", "Ge", "Ge", "Ge", "Ge", "Ge", "Si", "Si", "Si", "Si", "Si", "Si", "Ge", "Ge", "Ge", "Ge", "Ge", "Ge", "Si", "Si", "Si", "Si", "Si", "Si", "Ge", "Ge", "Ge", "Ge", "Ge", "Ge", "Si", "Si", "Si", "Si", "Si", "Si", "Ge", "Ge", "Ge", "Ge", "Ge", "Ge", "Si", "Si", "Si", "Si", "Si", "Si", "Ge", "Ge", "Ge", "Ge", "Ge", "Ge", "Si", "Si", "Si", "Si", "Si", "Si", "Ge", "Ge", "Ge", "Ge", "Ge", "Ge", "Si", "Si", "Si", "Si", "Si", "Si", "Ge", "Ge", "Ge", "Ge", "Ge", "Ge", "Ru", "Si", "Si", "Si", "Si", "Si", "Si", "Si", "Ru", "Ru", "Ru", "Ru", "Ru", "Ru", "Ru", "Ru", "Ru", "Ru", "Ru", "Ru", "Ru", "Ru", "B", "B", "B", "B", "B", "B", "B", "B", "B", "B", "B", "B", "B", "B", "B", "B", "B", "B", "B", "B", "B", "B", "B", "B", "B", "B", "B", "B", "Ru", "Ru", "Ru", "Ru", "Ru", "Ru", "Ru", "Ru", "Ru", "Ru", "Ru", "Ru", "Ru", "Ru", "B", "B", "B", "B", "B", "B", "B", "B", "B", "B", "B", "B", "B", "B", "B", "B", "B", "B", "B", "B", "B", "B", "B", "B", "B", "B", "B", "B", "Ru", "Ru", "Ru", "Ru", "Ru", "Ru", "Ru", "Ru", "Ru", "Ru", "Ru", "Ru", "Ru", "Ru"], "cartesian_positions_angstrom": [[0.046, 4.399, -15.851], [0.692, 7.086, -15.842], [-0.417, 2.614, -15.847], [-2.766, 4.951, -15.828], [-7.21, 10.58, -15.807], [-2.132, 7.668, -15.794], [2.883, 3.837, -15.823], [-7.685, 8.809, -15.791], [-9.343, 13.827, -15.806], [-6.556, 13.3, -15.794], [-1.664, 9.45, -15.762], [-4.424, 9.996, -15.758], [-9.986, 11.143, -15.787], [-4.921, 8.225, -15.737], [-5.266, 12.534, -14.745], [-5.71, 10.782, -14.738], [-4.087, 5.72, -14.7], [0.933, 1.872, -14.731], [-1.283, 5.167, -14.723], [-0.799, 6.877, -14.717], [-1.894, 2.394, -14.721], [1.539, 4.606, -14.712], [-11.322, 11.914, -14.68], [-8.488, 11.362, -14.652], [-3.577, 7.438, -14.629], [-6.43, 8.024, -14.603], [-8.0, 13.078, -14.605], [-2.988, 10.228, -14.53], [-0.195, 3.516, -13.925], [-7.447, 9.716, -13.893], [-2.998, 4.031, -13.908], [-1.846, 8.523, -13.864], [2.624, 2.977, -13.881], [-4.677, 9.086, -13.809], [-6.308, 14.215, -13.833], [-5.54, 11.687, -12.879], [-1.02, 6.022, -12.786], [-3.858, 6.489, -12.756], [1.748, 5.406, -12.765], [0.704, 1.063, -12.726], [-7.961, 12.089, -12.594], [-7.048, 7.391, -12.494], [-0.51, 8.175, -11.829], [0.914, 3.346, -11.816], [-1.71, 3.865, -11.663], [-4.953, 8.03, -11.48], [-9.807, 11.207, -11.5], [3.216, 3.677, -11.488], [-7.523, 9.675, -11.14], [-3.832, 9.989, -10.51], [-0.03, 6.034, -10.445], [-7.939, 13.367, -10.401], [-3.947, 6.006, -10.223], [0.122, 1.831, -10.17], [-9.695, 9.87, -9.364], [-5.875, 9.907, -9.236], [1.933, 5.899, -9.02], [-1.941, 5.899, -8.942], [-2.017, 9.798, -8.946], [-9.711, 13.601, -8.813], [-5.864, 11.832, -7.793], [-5.915, 7.949, -7.714], [1.977, 3.918, -7.609], [-1.96, 3.922, -7.589], [-9.765, 11.604, -7.595], [-1.984, 7.853, -7.552], [-7.863, 7.867, -6.299], [-7.779, 11.752, -6.273], [-0.004, 7.843, -6.214], [-3.984, 7.855, -6.246], [0.024, -0.015, -6.232], [0.012, 3.918, -6.228], [-7.841, 9.802, -4.852], [-7.841, 13.722, -4.852], [-3.921, 5.881, -4.852], [-3.921, 9.802, -4.852], [0.0, 1.96, -4.852], [0.0, 5.881, -4.852], [-5.881, 5.881, -3.465], [-5.881, 9.802, -3.465], [1.96, 5.881, -3.465], [-1.96, 5.881, -3.465], [-9.802, 9.802, -3.465], [1.96, 1.96, -3.465], [-5.881, 7.841, -2.079], [-5.881, 11.762, -2.079], [-1.96, 3.921, -2.079], [-1.96, 7.841, -2.079], [-9.802, 11.762, -2.079], [1.96, 3.921, -2.079], [0.0, 7.841, -0.693], [-3.921, 7.841, -0.693], [0.0, 0.0, -0.693], [0.0, 3.921, -0.693], [-3.921, 11.762, -0.693], [-7.841, 11.762, -0.693], [-3.921, 5.881, 0.693], [-3.921, 9.802, 0.693], [0.0, 1.96, 0.693], [0.0, 5.881, 0.693], [-7.841, 9.802, 0.693], [-7.841, 13.722, 0.693], [1.96, 5.881, 2.079], [-1.96, 5.881, 2.079], [-9.802, 9.802, 2.079], [1.96, 1.96, 2.079], [-5.881, 5.881, 2.079], [-5.881, 9.802, 2.079], [-1.96, 3.921, 3.465], [-1.96, 7.841, 3.465], [-9.802, 11.762, 3.465], [1.96, 3.921, 3.465], [-5.881, 7.841, 3.465], [-5.881, 11.762, 3.465], [0.0, 0.0, 4.852], [0.0, 3.921, 4.852], [-3.921, 11.762, 4.852], [-7.841, 11.762, 4.852], [0.0, 7.841, 4.852], [-3.921, 7.841, 4.852], [-0.024, 1.962, 6.244], [-0.024, 5.872, 6.255], [-7.847, 9.799, 6.248], [-7.857, 13.725, 6.22], [-3.886, 5.865, 6.252], [-3.882, 9.815, 6.246], [-9.812, 13.714, 7.607], [-5.858, 9.83, 7.612], [-9.841, 9.839, 7.622], [1.929, 5.866, 7.642], [-1.907, 9.78, 7.648], [-1.958, 5.825, 7.706], [-5.757, 7.857, 8.985], [1.97, 3.889, 9.002], [-5.964, 11.806, 8.996], [-9.869, 11.794, 9.044], [-1.936, 7.815, 9.067], [-1.962, 3.837, 9.135], [-7.804, 7.99, 10.151], [0.071, 3.706, 10.438], [-0.052, 0.037, 10.467], [-7.937, 11.767, 10.471], [-0.038, 7.662, 10.507], [-3.846, 7.989, 10.499], [-3.842, 10.1, 11.588], [-7.877, 9.729, 11.701], [-0.057, 5.635, 11.768], [-8.017, 13.302, 12.304], [0.445, 2.369, 12.433], [-4.261, 4.806, 12.634], [3.688, 3.92, 12.698], [-3.75, 7.265, 12.749], [-5.869, 10.104, 13.006], [-5.608, 12.443, 13.107], [1.851, 5.334, 13.283], [-1.912, 5.645, 13.365], [-6.088, 6.418, 13.345], [-9.878, 12.008, 13.498], [-2.105, 8.003, 14.379], [2.21, 2.473, 14.404], [-7.73, 9.237, 14.412], [-5.018, 8.455, 14.427], [-3.135, 3.621, 14.508], [-6.801, 13.82, 14.484], [-0.649, 3.082, 14.544], [-5.812, 11.179, 15.518], [0.34, 0.563, 15.601], [-2.997, 10.557, 15.599], [-8.66, 11.751, 15.602], [1.448, 5.011, 15.646], [-4.132, 6.078, 15.638], [-1.343, 5.548, 15.675], [-7.988, 8.336, 16.33], [-4.745, 9.484, 16.348], [-7.551, 10.081, 16.336], [2.528, 3.347, 16.395], [-1.939, 8.91, 16.399], [-6.909, 12.83, 16.375], [-2.426, 7.21, 16.41], [-3.045, 4.442, 16.44], [-9.713, 13.406, 16.409], [0.363, 6.648, 16.445], [-0.742, 2.189, 16.436], [-5.231, 7.749, 16.412], [-0.245, 3.92, 16.469], [-10.35, 10.65, 16.438], [-6.051, 10.28, 17.462], [-5.573, 12.052, 17.467], [-7.744, 15.328, 17.52], [-3.274, 9.695, 17.518], [-3.911, 6.999, 17.532], [-4.383, 5.216, 17.547], [-8.846, 10.838, 17.507], [-8.378, 12.623, 17.519], [0.575, 1.418, 17.543], [-6.72, 7.556, 17.516], [1.228, 4.112, 17.565], [1.694, 5.886, 17.573], [-1.105, 6.451, 17.576], [-1.573, 4.67, 17.594], [2.312, 2.482, 18.404], [-6.649, 13.679, 18.382], [-0.496, 3.033, 18.441], [-2.196, 8.077, 18.411], [-3.304, 3.601, 18.439], [-4.997, 8.64, 18.379], [-7.776, 9.204, 18.356], [0.326, 0.52, 19.608], [-8.625, 11.721, 19.588], [1.448, 5.003, 19.642], [-4.137, 6.12, 19.615], [-1.343, 5.56, 19.652], [-3.018, 10.6, 19.6], [-5.816, 11.162, 19.573], [2.53, 3.357, 20.473], [-10.345, 10.636, 20.449], [-0.27, 3.917, 20.504], [-1.945, 8.962, 20.474], [-3.068, 4.479, 20.503], [-4.742, 9.521, 20.455], [-7.537, 10.076, 20.438], [-9.705, 13.357, 20.462], [-6.896, 12.795, 20.446], [-0.748, 2.158, 20.497], [-2.42, 7.204, 20.485], [0.375, 6.642, 20.51], [-5.218, 7.766, 20.46], [-8.015, 8.324, 20.441], [1.215, 4.119, 21.594], [-7.74, 15.314, 21.557], [-1.583, 4.683, 21.614], [-3.259, 9.732, 21.573], [-4.383, 5.244, 21.578], [-6.052, 10.284, 21.544], [-8.854, 10.834, 21.542], [0.571, 1.395, 21.566], [-8.382, 12.592, 21.548], [1.686, 5.879, 21.599], [-3.904, 7.008, 21.569], [-1.109, 6.438, 21.614], [-6.701, 7.562, 21.561], [-5.575, 12.035, 21.543], [2.302, 2.466, 22.421], [-6.657, 13.672, 22.405], [-0.507, 3.034, 22.457], [-2.188, 8.09, 22.44], [-3.31, 3.604, 22.469], [-4.983, 8.646, 22.427], [-7.775, 9.2, 22.41], [0.31, 0.516, 23.621], [-8.626, 11.7, 23.617], [1.425, 5.005, 23.661], [-4.128, 6.132, 23.613], [-1.355, 5.553, 23.693], [-2.997, 10.624, 23.65], [-5.801, 11.153, 23.625]]}, "structure_relaxed_in_r2scan": {"lattice_angstrom": [[3.921, 3.921, 0.0], [-11.762, 11.762, 0.0], [5.24, -1.609, 40.306]], "species": ["B", "B", "B", "B", "B", "B", "B", "B", "B", "B", "B", "B", "B", "B", "B", "B", "B", "B", "B", "B", "B", "B", "B", "B", "B", "B", "B", "B", "Ru", "Ru", "Ru", "Ru", "Ru", "Ru", "Ru", "Si", "Ru", "Ru", "Ru", "Ru", "Ru", "Ru", "Si", "Si", "Ge", "Si", "Si", "Si", "Ge", "Ge", "Ge", "Ge", "Ge", "Ge", "Si", "Si", "Si", "Si", "Si", "Si", "Ge", "Ge", "Ge", "Ge", "Ge", "Ge", "Si", "Si", "Si", "Si", "Si", "Si", "Ge", "Ge", "Ge", "Ge", "Ge", "Ge", "Si", "Si", "Si", "Si", "Si", "Si", "Ge", "Ge", "Ge", "Ge", "Ge", "Ge", "Si", "Si", "Si", "Si", "Si", "Si", "Ge", "Ge", "Ge", "Ge", "Ge", "Ge", "Si", "Si", "Si", "Si", "Si", "Si", "Ge", "Ge", "Ge", "Ge", "Ge", "Ge", "Si", "Si", "Si", "Si", "Si", "Si", "Ge", "Ge", "Ge", "Ge", "Ge", "Ge", "Si", "Si", "Si", "Si", "Si", "Si", "Ge", "Ge", "Ge", "Ge", "Ge", "Ge", "Si", "Si", "Si", "Si", "Si", "Si", "Ge", "Ge", "Ge", "Ge", "Ge", "Ge", "Ru", "Si", "Si", "Si", "Si", "Si", "Si", "Si", "Ru", "Ru", "Ru", "Ru", "Ru", "Ru", "Ru", "Ru", "Ru", "Ru", "Ru", "Ru", "Ru", "Ru", "B", "B", "B", "B", "B", "B", "B", "B", "B", "B", "B", "B", "B", "B", "B", "B", "B", "B", "B", "B", "B", "B", "B", "B", "B", "B", "B", "B", "Ru", "Ru", "Ru", "Ru", "Ru", "Ru", "Ru", "Ru", "Ru", "Ru", "Ru", "Ru", "Ru", "Ru", "B", "B", "B", "B", "B", "B", "B", "B", "B", "B", "B", "B", "B", "B", "B", "B", "B", "B", "B", "B", "B", "B", "B", "B", "B", "B", "B", "B", "Ru", "Ru", "Ru", "Ru", "Ru", "Ru", "Ru", "Ru", "Ru", "Ru", "Ru", "Ru", "Ru", "Ru"], "cartesian_positions_angstrom": [[0.085, 4.397, -15.86], [0.706, 7.069, -15.85], [-0.38, 2.606, -15.849], [-2.744, 4.939, -15.835], [-7.17, 10.578, -15.809], [-2.104, 7.654, -15.806], [2.935, 3.846, -15.832], [-7.629, 8.793, -15.796], [-9.292, 13.826, -15.82], [-6.502, 13.303, -15.806], [-1.628, 9.445, -15.781], [-4.38, 9.987, -15.772], [-9.926, 11.155, -15.802], [-4.88, 8.209, -15.76], [-5.213, 12.51, -14.745], [-5.664, 10.781, -14.732], [-4.052, 5.724, -14.705], [0.985, 1.875, -14.733], [-1.27, 5.139, -14.729], [-0.797, 6.842, -14.714], [-1.864, 2.388, -14.711], [1.586, 4.59, -14.721], [-11.247, 11.909, -14.691], [-8.416, 11.371, -14.674], [-3.545, 7.433, -14.647], [-6.395, 8.002, -14.616], [-7.946, 13.079, -14.65], [-2.932, 10.224, -14.564], [-0.149, 3.505, -13.956], [-7.4, 9.703, -13.916], [-3.019, 4.019, -13.932], [-1.819, 8.523, -13.894], [2.718, 2.97, -13.908], [-4.632, 9.088, -13.842], [-6.228, 14.199, -13.872], [-5.511, 11.692, -12.871], [-0.979, 5.992, -12.764], [-3.831, 6.488, -12.754], [1.789, 5.38, -12.772], [0.726, 1.053, -12.709], [-7.916, 12.144, -12.667], [-7.019, 7.342, -12.51], [-0.533, 8.181, -11.843], [0.951, 3.345, -11.836], [-1.68, 3.799, -11.766], [-4.928, 8.055, -11.484], [-9.663, 11.326, -11.397], [3.252, 3.627, -11.478], [-7.545, 9.536, -11.11], [-3.839, 10.026, -10.482], [-0.087, 6.134, -10.373], [-7.97, 13.32, -10.365], [-3.944, 6.012, -10.211], [0.087, 1.852, -10.19], [-9.745, 9.903, -9.372], [-5.886, 9.894, -9.222], [1.905, 5.88, -9.039], [-1.963, 5.919, -8.892], [-2.02, 9.787, -8.934], [-9.749, 13.603, -8.814], [-5.884, 11.833, -7.775], [-5.917, 7.937, -7.702], [1.963, 3.912, -7.609], [-1.954, 3.903, -7.595], [-9.804, 11.622, -7.579], [-1.993, 7.868, -7.519], [-7.867, 7.863, -6.289], [-7.805, 11.759, -6.264], [0.002, 7.84, -6.213], [-3.986, 7.858, -6.232], [-0.002, -0.016, -6.218], [0.008, 3.914, -6.224], [-7.841, 9.802, -4.852], [-7.841, 13.722, -4.852], [-3.921, 5.881, -4.852], [-3.921, 9.802, -4.852], [0.0, 1.96, -4.852], [0.0, 5.881, -4.852], [-5.881, 5.881, -3.465], [-5.881, 9.802, -3.465], [1.96, 5.881, -3.465], [-1.96, 5.881, -3.465], [-9.802, 9.802, -3.465], [1.96, 1.96, -3.465], [-5.881, 7.841, -2.079], [-5.881, 11.762, -2.079], [-1.96, 3.921, -2.079], [-1.96, 7.841, -2.079], [-9.802, 11.762, -2.079], [1.96, 3.921, -2.079], [0.0, 7.841, -0.693], [-3.921, 7.841, -0.693], [0.0, 0.0, -0.693], [0.0, 3.921, -0.693], [-3.921, 11.762, -0.693], [-7.841, 11.762, -0.693], [-3.921, 5.881, 0.693], [-3.921, 9.802, 0.693], [0.0, 1.96, 0.693], [0.0, 5.881, 0.693], [-7.841, 9.802, 0.693], [-7.841, 13.722, 0.693], [1.96, 5.881, 2.079], [-1.96, 5.881, 2.079], [-9.802, 9.802, 2.079], [1.96, 1.96, 2.079], [-5.881, 5.881, 2.079], [-5.881, 9.802, 2.079], [-1.96, 3.921, 3.465], [-1.96, 7.841, 3.465], [-9.802, 11.762, 3.465], [1.96, 3.921, 3.465], [-5.881, 7.841, 3.465], [-5.881, 11.762, 3.465], [0.0, 0.0, 4.852], [0.0, 3.921, 4.852], [-3.921, 11.762, 4.852], [-7.841, 11.762, 4.852], [0.0, 7.841, 4.852], [-3.921, 7.841, 4.852], [-0.01, 1.97, 6.248], [-0.031, 5.878, 6.237], [-7.855, 9.801, 6.255], [-7.848, 13.731, 6.214], [-3.89, 5.866, 6.244], [-3.894, 9.819, 6.245], [-9.784, 13.742, 7.606], [-5.867, 9.84, 7.614], [-9.852, 9.86, 7.629], [1.92, 5.895, 7.605], [-1.913, 9.793, 7.629], [-1.955, 5.847, 7.687], [-5.76, 7.863, 8.977], [1.986, 3.947, 8.975], [-5.971, 11.822, 8.999], [-9.873, 11.83, 9.052], [-1.942, 7.836, 9.039], [-1.967, 3.856, 9.105], [-7.81, 7.98, 10.138], [0.083, 3.663, 10.369], [-0.059, 0.231, 10.461], [-7.944, 11.766, 10.479], [-0.041, 7.674, 10.472], [-3.844, 7.994, 10.482], [-3.799, 10.105, 11.582], [-7.84, 9.721, 11.68], [-0.069, 5.622, 11.687], [-8.063, 13.316, 12.298], [0.438, 2.364, 12.392], [-4.252, 4.778, 12.632], [3.621, 3.899, 12.687], [-3.76, 7.25, 12.729], [-5.868, 10.097, 12.996], [-5.588, 12.451, 13.036], [1.831, 5.443, 13.232], [-1.863, 5.626, 13.328], [-6.068, 6.421, 13.325], [-9.95, 11.942, 13.51], [-2.117, 7.989, 14.33], [2.184, 2.374, 14.324], [-7.741, 9.237, 14.395], [-4.997, 8.455, 14.424], [-3.121, 3.606, 14.512], [-6.825, 13.753, 14.448], [-0.622, 3.071, 14.499], [-5.801, 11.154, 15.473], [0.345, 0.5, 15.604], [-2.964, 10.551, 15.587], [-8.672, 11.721, 15.59], [1.421, 4.996, 15.598], [-4.139, 6.067, 15.638], [-1.333, 5.532, 15.649], [-7.973, 8.32, 16.312], [-4.712, 9.481, 16.334], [-7.553, 10.074, 16.331], [2.507, 3.312, 16.339], [-1.939, 8.892, 16.381], [-6.917, 12.79, 16.368], [-2.415, 7.193, 16.39], [-3.046, 4.44, 16.439], [-9.727, 13.378, 16.384], [0.371, 6.638, 16.42], [-0.738, 2.165, 16.394], [-5.208, 7.746, 16.407], [-0.259, 3.891, 16.437], [-10.369, 10.607, 16.417], [-6.046, 10.268, 17.441], [-5.567, 12.033, 17.444], [-7.772, 15.298, 17.506], [-3.264, 9.689, 17.496], [-3.9, 6.989, 17.518], [-4.381, 5.198, 17.533], [-8.854, 10.807, 17.485], [-8.393, 12.6, 17.499], [0.555, 1.398, 17.514], [-6.707, 7.559, 17.495], [1.213, 4.087, 17.53], [1.695, 5.86, 17.54], [-1.098, 6.435, 17.551], [-1.567, 4.649, 17.571], [2.293, 2.458, 18.381], [-6.658, 13.652, 18.362], [-0.51, 3.009, 18.42], [-2.193, 8.065, 18.393], [-3.297, 3.577, 18.42], [-4.99, 8.644, 18.359], [-7.77, 9.188, 18.343], [0.324, 0.493, 19.584], [-8.622, 11.702, 19.566], [1.444, 4.976, 19.613], [-4.13, 6.105, 19.598], [-1.335, 5.548, 19.627], [-3.011, 10.587, 19.578], [-5.813, 11.151, 19.558], [2.523, 3.334, 20.45], [-10.346, 10.621, 20.429], [-0.276, 3.898, 20.475], [-1.94, 8.951, 20.456], [-3.064, 4.465, 20.479], [-4.734, 9.512, 20.436], [-7.535, 10.067, 20.42], [-9.71, 13.332, 20.438], [-6.898, 12.777, 20.429], [-0.752, 2.131, 20.469], [-2.413, 7.19, 20.468], [0.379, 6.625, 20.485], [-5.206, 7.756, 20.44], [-8.007, 8.308, 20.423], [1.209, 4.093, 21.566], [-7.748, 15.288, 21.534], [-1.581, 4.664, 21.584], [-3.248, 9.717, 21.549], [-4.376, 5.228, 21.557], [-6.046, 10.27, 21.524], [-8.857, 10.813, 21.524], [0.562, 1.374, 21.543], [-8.386, 12.579, 21.529], [1.68, 5.86, 21.57], [-3.9, 6.996, 21.55], [-1.107, 6.425, 21.59], [-6.69, 7.556, 21.537], [-5.572, 12.027, 21.522], [2.292, 2.443, 22.401], [-6.658, 13.654, 22.388], [-0.515, 3.008, 22.429], [-2.184, 8.079, 22.428], [-3.312, 3.591, 22.447], [-4.97, 8.642, 22.409], [-7.766, 9.19, 22.391], [0.309, 0.489, 23.596], [-8.632, 11.69, 23.593], [1.426, 4.98, 23.626], [-4.119, 6.113, 23.61], [-1.35, 5.534, 23.655], [-2.982, 10.614, 23.61], [-5.791, 11.143, 23.602]]}}, {"contact_face": "(001)", "contact_strains_percent": [-0.5, -3.3], "area_angstrom2": 76.9, "formula": "B72Ge45Ru44Si47", "electron_barrier_eV": 0.67, "hole_barrier_eV": 0.37, "interface_energy_J_per_m2": 1.2, "rough_electron_barriers_at_the_semiconductors_upper_and_lower_faces_from_the_field_in_its_middle_eV": [0.75, 0.58], "k_mesh": [6, 2, 1], "largest_force_eV_per_angstrom": 0.093, "relaxation_settled": true, "thickest_mixed_layer_angstrom": 1.9, "contact_atoms": 116, "contact_atoms_over_3.6_angstrom_from_the_semiconductors": 64, "structure_from_the_learned_potential": {"lattice_angstrom": [[3.921, 3.921, 0.0], [-11.762, 7.841, 0.0], [3.422, -5.485, 38.108]], "species": ["B", "B", "B", "B", "B", "B", "B", "B", "B", "B", "B", "B", "B", "B", "B", "B", "B", "B", "B", "B", "B", "B", "B", "B", "Ru", "Ru", "Ru", "Ru", "Ru", "Ru", "Si", "Si", "Ru", "Ge", "Ru", "Ru", "Si", "Ge", "Ge", "Ge", "Ge", "Ru", "Si", "Si", "Si", "Si", "Si", "Ge", "Ge", "Ge", "Ge", "Ge", "Si", "Si", "Si", "Si", "Si", "Ge", "Ge", "Ge", "Ge", "Ge", "Si", "Si", "Si", "Si", "Si", "Ge", "Ge", "Ge", "Ge", "Ge", "Si", "Si", "Si", "Si", "Si", "Ge", "Ge", "Ge", "Ge", "Ge", "Si", "Si", "Si", "Si", "Si", "Ge", "Ge", "Ge", "Ge", "Ge", "Si", "Si", "Si", "Si", "Si", "Ge", "Ge", "Ge", "Ge", "Ge", "Si", "Si", "Si", "Si", "Si", "Ge", "Ge", "Ge", "Ge", "Ge", "Si", "Si", "Si", "Si", "Ge", "Si", "Ge", "Ge", "Ge", "Ge", "Si", "Si", "Ru", "Ru", "Ru", "Ru", "Si", "Si", "Ru", "Ru", "Ru", "Ru", "Ru", "Ru", "B", "B", "B", "B", "B", "B", "B", "B", "B", "B", "B", "B", "B", "B", "B", "B", "B", "B", "B", "B", "B", "B", "B", "B", "Ru", "Ru", "Ru", "Ru", "Ru", "Ru", "Ru", "Ru", "Ru", "Ru", "Ru", "Ru", "B", "B", "B", "B", "B", "B", "B", "B", "B", "B", "B", "B", "B", "B", "B", "B", "B", "B", "B", "B", "B", "B", "B", "B", "Ru", "Ru", "Ru", "Ru", "Ru", "Ru", "Ru", "Ru", "Ru", "Ru", "Ru", "Ru"], "cartesian_positions_angstrom": [[-3.077, 4.886, -14.878], [-1.098, 2.891, -14.884], [0.184, 1.609, -14.874], [-4.363, 6.157, -14.858], [-2.402, 8.119, -14.848], [-9.601, 7.437, -14.833], [2.134, 3.564, -14.848], [-1.123, 6.844, -14.85], [-8.31, 6.169, -14.824], [0.886, 4.862, -14.847], [-6.347, 8.136, -14.817], [-7.615, 9.415, -14.815], [-0.46, 4.266, -13.818], [-3.738, 7.497, -13.778], [3.472, 4.175, -13.787], [-1.73, 5.496, -13.786], [-4.996, 8.742, -13.74], [1.53, 2.227, -13.735], [-8.977, 8.787, -13.712], [-3.692, 3.543, -13.727], [-7.045, 10.769, -13.691], [-5.705, 5.525, -13.669], [-6.948, 6.784, -13.653], [-2.44, 2.276, -13.687], [-0.459, 2.279, -12.946], [-3.715, 5.509, -12.927], [-8.947, 6.815, -12.875], [-1.738, 7.47, -12.889], [1.513, 4.206, -12.866], [-7.0, 8.759, -12.832], [-1.287, 4.537, -11.995], [-11.544, 7.934, -11.861], [-9.693, 9.336, -11.796], [-4.268, 8.093, -11.769], [-3.008, 3.006, -11.732], [-6.26, 6.176, -11.583], [-8.003, 7.697, -10.786], [0.413, 2.937, -10.536], [-1.083, 6.384, -10.538], [-4.177, 5.103, -10.506], [-6.935, 9.945, -10.403], [2.611, 3.622, -10.035], [-1.739, 2.149, -9.768], [-9.193, 9.214, -9.337], [-6.678, 5.933, -9.15], [-2.512, 5.85, -8.803], [-5.206, 9.767, -8.737], [-1.964, 3.737, -7.762], [-6.053, 4.012, -7.655], [2.05, 3.963, -7.731], [-5.902, 7.739, -7.642], [-9.736, 7.797, -7.502], [0.002, 0.02, -6.24], [-3.991, 7.82, -6.194], [-7.783, 7.868, -6.185], [0.022, 3.92, -6.344], [-3.954, 3.896, -6.328], [0.0, 1.96, -4.852], [-7.841, 5.881, -4.852], [-7.841, 9.802, -4.852], [0.0, 5.881, -4.852], [-3.921, 5.881, -4.852], [-5.881, 9.802, -3.465], [-1.96, 5.881, -3.465], [-5.881, 5.881, -3.465], [1.96, 1.96, -3.465], [-1.96, 1.96, -3.465], [-9.802, 7.841, -2.079], [-5.881, 3.921, -2.079], [-5.881, 7.841, -2.079], [1.96, 3.921, -2.079], [-1.96, 3.921, -2.079], [-3.921, 7.841, -0.693], [0.0, 3.921, -0.693], [-3.921, 3.921, -0.693], [-7.841, 7.841, -0.693], [0.0, 0.0, -0.693], [-7.841, 5.881, 0.693], [0.0, 5.881, 0.693], [-3.921, 5.881, 0.693], [-7.841, 9.802, 0.693], [0.0, 1.96, 0.693], [-1.96, 5.881, 2.079], [1.96, 1.96, 2.079], [-1.96, 1.96, 2.079], [-5.881, 5.881, 2.079], [-5.881, 9.802, 2.079], [-5.881, 3.921, 3.465], [1.96, 3.921, 3.465], [-1.96, 3.921, 3.465], [-5.881, 7.841, 3.465], [-9.802, 7.841, 3.465], [0.0, 3.921, 4.852], [-7.841, 7.841, 4.852], [0.0, 0.0, 4.852], [-3.921, 3.921, 4.852], [-3.921, 7.841, 4.852], [-0.051, 5.88, 6.241], [-7.781, 9.799, 6.201], [-0.06, 1.976, 6.252], [-3.912, 5.866, 6.263], [-7.797, 5.878, 6.267], [-9.763, 9.831, 7.506], [-5.848, 9.826, 7.648], [-2.066, 1.92, 7.676], [-1.974, 5.882, 7.686], [-5.837, 5.805, 7.702], [-5.9, 7.824, 8.983], [-9.857, 7.956, 8.958], [2.085, 3.842, 9.003], [-1.863, 3.894, 9.054], [-1.947, 7.789, 9.214], [0.132, 2.969, 10.105], [-7.86, 8.264, 10.245], [-4.037, 8.178, 10.44], [0.01, 0.545, 10.478], [-0.411, 6.181, 10.905], [-2.847, 4.546, 11.206], [-8.283, 6.388, 11.578], [-6.94, 9.892, 11.887], [-5.25, 4.908, 11.944], [-1.927, 1.659, 12.015], [-3.316, 6.795, 12.179], [-0.064, 3.778, 12.23], [3.661, 3.96, 13.016], [-1.612, 5.333, 13.088], [-3.548, 3.302, 13.126], [-4.925, 8.427, 13.17], [1.677, 1.844, 13.3], [-6.637, 6.873, 13.318], [-0.93, 2.663, 14.252], [1.023, 4.608, 14.263], [-2.257, 7.862, 14.272], [-4.219, 5.902, 14.284], [-7.496, 9.21, 14.28], [-9.453, 7.231, 14.286], [-0.908, 0.666, 15.052], [-7.501, 11.188, 15.055], [-5.502, 9.16, 15.071], [-4.238, 7.894, 15.099], [-4.186, 3.913, 15.104], [-2.921, 2.676, 15.106], [-0.976, 4.645, 15.11], [-6.227, 5.942, 15.133], [-2.221, 5.893, 15.12], [1.062, 2.606, 15.151], [-7.476, 7.209, 15.148], [-9.455, 9.21, 15.172], [1.663, 3.969, 16.225], [-0.299, 2.014, 16.222], [-8.806, 6.582, 16.221], [-6.816, 4.598, 16.228], [-10.08, 7.864, 16.23], [-6.852, 8.551, 16.231], [-8.119, 9.838, 16.236], [-4.864, 6.546, 16.241], [-1.572, 3.289, 16.236], [-1.613, 7.245, 16.245], [0.383, 5.241, 16.243], [-3.582, 5.267, 16.25], [1.671, 2.003, 17.138], [-1.599, 5.267, 17.104], [-4.875, 8.53, 17.084], [3.634, 3.965, 17.081], [-3.55, 3.295, 17.104], [-6.835, 6.569, 17.125], [1.008, 4.606, 18.336], [-2.256, 7.874, 18.335], [-9.446, 7.222, 18.324], [-0.952, 2.649, 18.333], [-4.218, 5.91, 18.337], [-7.488, 9.182, 18.33], [1.028, 2.633, 19.193], [-2.236, 5.894, 19.192], [-5.504, 9.16, 19.174], [-0.932, 0.668, 19.178], [-4.197, 3.929, 19.192], [-7.464, 7.203, 19.184], [-9.461, 9.201, 19.19], [-0.967, 4.627, 19.193], [-4.235, 7.891, 19.18], [-7.505, 11.161, 19.175], [-2.929, 2.661, 19.194], [-6.194, 5.928, 19.191], [1.645, 3.976, 20.313], [-1.621, 7.238, 20.311], [-8.808, 6.585, 20.29], [-0.316, 2.012, 20.301], [-3.582, 5.276, 20.31], [-6.849, 8.549, 20.3], [-8.117, 9.818, 20.304], [0.377, 5.24, 20.318], [-6.81, 4.585, 20.309], [-10.081, 7.859, 20.29], [-1.586, 3.283, 20.304], [-4.85, 6.548, 20.308], [1.663, 1.996, 21.16], [-1.603, 5.26, 21.17], [-4.87, 8.53, 21.15], [3.627, 3.957, 21.15], [-3.559, 3.301, 21.17], [-6.83, 6.57, 21.158], [1.0, 4.604, 22.416], [-2.254, 7.856, 22.402], [-9.441, 7.232, 22.341], [-0.96, 2.645, 22.361], [-4.222, 5.893, 22.377], [-7.487, 9.186, 22.39]]}, "structure_relaxed_in_r2scan": {"lattice_angstrom": [[3.921, 3.921, 0.0], [-11.762, 7.841, 0.0], [3.388, -5.484, 38.109]], "species": ["B", "B", "B", "B", "B", "B", "B", "B", "B", "B", "B", "B", "B", "B", "B", "B", "B", "B", "B", "B", "B", "B", "B", "B", "Ru", "Ru", "Ru", "Ru", "Ru", "Ru", "Si", "Si", "Ru", "Ge", "Ru", "Ru", "Si", "Ge", "Ge", "Ge", "Ge", "Ru", "Si", "Si", "Si", "Si", "Si", "Ge", "Ge", "Ge", "Ge", "Ge", "Si", "Si", "Si", "Si", "Si", "Ge", "Ge", "Ge", "Ge", "Ge", "Si", "Si", "Si", "Si", "Si", "Ge", "Ge", "Ge", "Ge", "Ge", "Si", "Si", "Si", "Si", "Si", "Ge", "Ge", "Ge", "Ge", "Ge", "Si", "Si", "Si", "Si", "Si", "Ge", "Ge", "Ge", "Ge", "Ge", "Si", "Si", "Si", "Si", "Si", "Ge", "Ge", "Ge", "Ge", "Ge", "Si", "Si", "Si", "Si", "Si", "Ge", "Ge", "Ge", "Ge", "Ge", "Si", "Si", "Si", "Si", "Ge", "Si", "Ge", "Ge", "Ge", "Ge", "Si", "Si", "Ru", "Ru", "Ru", "Ru", "Si", "Si", "Ru", "Ru", "Ru", "Ru", "Ru", "Ru", "B", "B", "B", "B", "B", "B", "B", "B", "B", "B", "B", "B", "B", "B", "B", "B", "B", "B", "B", "B", "B", "B", "B", "B", "Ru", "Ru", "Ru", "Ru", "Ru", "Ru", "Ru", "Ru", "Ru", "Ru", "Ru", "Ru", "B", "B", "B", "B", "B", "B", "B", "B", "B", "B", "B", "B", "B", "B", "B", "B", "B", "B", "B", "B", "B", "B", "B", "B", "Ru", "Ru", "Ru", "Ru", "Ru", "Ru", "Ru", "Ru", "Ru", "Ru", "Ru", "Ru"], "cartesian_positions_angstrom": [[-3.055, 4.898, -14.872], [-1.086, 2.896, -14.875], [0.203, 1.62, -14.864], [-4.335, 6.168, -14.864], [-2.383, 8.127, -14.846], [-9.574, 7.446, -14.84], [2.154, 3.572, -14.839], [-1.108, 6.852, -14.844], [-8.289, 6.182, -14.836], [0.906, 4.864, -14.838], [-6.327, 8.155, -14.823], [-7.595, 9.422, -14.814], [-0.44, 4.276, -13.794], [-3.73, 7.512, -13.77], [3.505, 4.174, -13.775], [-1.698, 5.5, -13.764], [-4.969, 8.751, -13.745], [1.542, 2.217, -13.742], [-8.957, 8.798, -13.719], [-3.684, 3.536, -13.73], [-7.021, 10.788, -13.68], [-5.686, 5.546, -13.693], [-6.92, 6.796, -13.672], [-2.437, 2.27, -13.692], [-0.448, 2.289, -12.936], [-3.693, 5.515, -12.926], [-8.912, 6.823, -12.89], [-1.731, 7.495, -12.893], [1.55, 4.188, -12.866], [-6.98, 8.775, -12.847], [-1.304, 4.5, -11.952], [-11.562, 7.935, -11.826], [-9.68, 9.342, -11.78], [-4.258, 8.121, -11.757], [-3.024, 2.973, -11.712], [-6.236, 6.158, -11.592], [-7.993, 7.682, -10.762], [0.379, 2.854, -10.48], [-1.119, 6.358, -10.534], [-4.218, 5.045, -10.515], [-6.957, 9.933, -10.406], [2.571, 3.609, -10.035], [-1.79, 2.13, -9.713], [-9.188, 9.189, -9.346], [-6.655, 5.914, -9.137], [-2.539, 5.782, -8.794], [-5.184, 9.78, -8.766], [-1.986, 3.689, -7.713], [-6.066, 3.967, -7.646], [2.046, 4.012, -7.724], [-5.894, 7.742, -7.653], [-9.736, 7.789, -7.508], [0.005, 0.019, -6.234], [-3.998, 7.823, -6.188], [-7.781, 7.87, -6.189], [0.012, 3.919, -6.328], [-3.976, 3.884, -6.308], [0.0, 1.96, -4.852], [-7.841, 5.881, -4.852], [-7.841, 9.802, -4.852], [0.0, 5.881, -4.852], [-3.921, 5.881, -4.852], [-5.881, 9.802, -3.465], [-1.96, 5.881, -3.465], [-5.881, 5.881, -3.465], [1.96, 1.96, -3.465], [-1.96, 1.96, -3.465], [-9.802, 7.841, -2.079], [-5.881, 3.921, -2.079], [-5.881, 7.841, -2.079], [1.96, 3.921, -2.079], [-1.96, 3.921, -2.079], [-3.921, 7.841, -0.693], [0.0, 3.921, -0.693], [-3.921, 3.921, -0.693], [-7.841, 7.841, -0.693], [0.0, 0.0, -0.693], [-7.841, 5.881, 0.693], [0.0, 5.881, 0.693], [-3.921, 5.881, 0.693], [-7.841, 9.802, 0.693], [0.0, 1.96, 0.693], [-1.96, 5.881, 2.079], [1.96, 1.96, 2.079], [-1.96, 1.96, 2.079], [-5.881, 5.881, 2.079], [-5.881, 9.802, 2.079], [-5.881, 3.921, 3.465], [1.96, 3.921, 3.465], [-1.96, 3.921, 3.465], [-5.881, 7.841, 3.465], [-9.802, 7.841, 3.465], [0.0, 3.921, 4.852], [-7.841, 7.841, 4.852], [0.0, 0.0, 4.852], [-3.921, 3.921, 4.852], [-3.921, 7.841, 4.852], [-0.02, 5.875, 6.222], [-7.777, 9.802, 6.203], [-0.041, 1.973, 6.253], [-3.899, 5.873, 6.247], [-7.801, 5.878, 6.262], [-9.752, 9.818, 7.513], [-5.839, 9.853, 7.647], [-2.045, 1.899, 7.661], [-1.943, 5.852, 7.639], [-5.822, 5.835, 7.668], [-5.895, 7.849, 8.963], [-9.832, 7.975, 9.005], [2.101, 3.834, 9.006], [-1.866, 3.874, 9.028], [-1.899, 7.779, 9.111], [0.129, 2.979, 10.094], [-7.809, 8.294, 10.284], [-3.96, 8.116, 10.325], [0.01, 0.557, 10.496], [-0.382, 6.2, 10.864], [-2.859, 4.548, 11.167], [-8.123, 6.311, 11.497], [-6.85, 9.919, 11.927], [-5.216, 4.851, 11.872], [-1.955, 1.643, 12.053], [-3.35, 6.84, 12.174], [-0.118, 3.808, 12.222], [3.726, 3.979, 13.026], [-1.673, 5.372, 13.016], [-3.556, 3.319, 13.136], [-4.957, 8.475, 13.185], [1.616, 1.794, 13.288], [-6.644, 6.892, 13.322], [-0.932, 2.654, 14.268], [1.013, 4.594, 14.268], [-2.301, 7.871, 14.298], [-4.268, 5.926, 14.296], [-7.523, 9.207, 14.311], [-9.489, 7.225, 14.316], [-0.926, 0.661, 15.081], [-7.538, 11.191, 15.099], [-5.531, 9.166, 15.112], [-4.267, 7.909, 15.13], [-4.21, 3.918, 15.105], [-2.936, 2.682, 15.101], [-1.007, 4.667, 15.084], [-6.265, 5.947, 15.156], [-2.244, 5.888, 15.114], [1.047, 2.605, 15.162], [-7.502, 7.198, 15.169], [-9.489, 9.215, 15.187], [1.635, 3.978, 16.239], [-0.328, 2.021, 16.239], [-8.833, 6.584, 16.245], [-6.841, 4.592, 16.239], [-10.104, 7.862, 16.249], [-6.882, 8.551, 16.253], [-8.145, 9.835, 16.264], [-4.884, 6.552, 16.257], [-1.588, 3.3, 16.227], [-1.63, 7.248, 16.241], [0.358, 5.24, 16.233], [-3.608, 5.272, 16.246], [1.649, 2.004, 17.142], [-1.62, 5.27, 17.099], [-4.904, 8.534, 17.11], [3.608, 3.97, 17.104], [-3.567, 3.297, 17.108], [-6.862, 6.57, 17.138], [0.992, 4.606, 18.336], [-2.264, 7.881, 18.33], [-9.465, 7.227, 18.331], [-0.974, 2.658, 18.334], [-4.234, 5.922, 18.339], [-7.505, 9.181, 18.338], [1.008, 2.636, 19.205], [-2.25, 5.9, 19.191], [-5.521, 9.162, 19.193], [-0.951, 0.673, 19.188], [-4.211, 3.939, 19.192], [-7.482, 7.208, 19.203], [-9.482, 9.208, 19.206], [-0.987, 4.638, 19.194], [-4.249, 7.903, 19.189], [-7.528, 11.167, 19.188], [-2.949, 2.667, 19.196], [-6.211, 5.935, 19.203], [1.625, 3.983, 20.315], [-1.634, 7.246, 20.309], [-8.826, 6.589, 20.301], [-0.338, 2.019, 20.299], [-3.597, 5.282, 20.307], [-6.866, 8.555, 20.313], [-8.136, 9.821, 20.309], [0.358, 5.246, 20.313], [-6.824, 4.59, 20.311], [-10.1, 7.861, 20.301], [-1.604, 3.29, 20.304], [-4.864, 6.555, 20.311], [1.637, 1.999, 21.177], [-1.625, 5.269, 21.177], [-4.885, 8.534, 21.171], [3.607, 3.96, 21.163], [-3.575, 3.307, 21.179], [-6.845, 6.574, 21.176], [0.992, 4.618, 22.41], [-2.266, 7.862, 22.395], [-9.454, 7.237, 22.362], [-0.965, 2.657, 22.37], [-4.231, 5.902, 22.387], [-7.504, 9.193, 22.392]]}}, {"contact_face": "(010)", "contact_strains_percent": [2.5, -2.9], "area_angstrom2": 92.2, "formula": "B96Ge51Ru56Si56", "electron_barrier_eV": 0.76, "hole_barrier_eV": 0.27, "interface_energy_J_per_m2": 1.12, "k_mesh": [4, 2, 1], "largest_force_eV_per_angstrom": 0.103, "relaxation_settled": true, "thickest_mixed_layer_angstrom": 0.0, "contact_atoms": 152, "contact_atoms_over_3.6_angstrom_from_the_semiconductors": 101, "structure_from_the_learned_potential": {"lattice_angstrom": [[7.841, 0.0, 0.0], [0.0, 11.762, 0.0], [1.359, -2.433, 39.471]], "species": ["B", "B", "B", "B", "B", "B", "B", "B", "Ru", "Ru", "Ru", "Ru", "Ru", "Ru", "Ru", "Ru", "B", "B", "B", "B", "B", "B", "B", "B", "B", "B", "B", "B", "B", "B", "B", "B", "Ru", "Ru", "Ru", "Ru", "Ru", "Ru", "Ru", "Ru", "Si", "Si", "Si", "Si", "Si", "Si", "Si", "Ge", "Ge", "Ge", "Ge", "Ge", "Ge", "Si", "Si", "Si", "Si", "Si", "Si", "Ge", "Ge", "Ge", "Ge", "Ge", "Ge", "Si", "Si", "Si", "Si", "Si", "Si", "Ge", "Ge", "Ge", "Ge", "Ge", "Ge", "Si", "Si", "Si", "Si", "Si", "Si", "Ge", "Ge", "Ge", "Ge", "Ge", "Ge", "Si", "Si", "Si", "Si", "Si", "Si", "Ge", "Ge", "Ge", "Ge", "Ge", "Ge", "Si", "Si", "Si", "Si", "Si", "Si", "Ge", "Ge", "Ge", "Ge", "Ge", "Ge", "Si", "Si", "Si", "Si", "Si", "Si", "Ge", "Ge", "Ge", "Ge", "Ge", "Ge", "Si", "Si", "Si", "Si", "Si", "Si", "Ge", "Ge", "Ge", "Ge", "Ge", "Ge", "Ge", "Si", "Si", "Si", "Si", "Si", "Si", "Ge", "Ge", "Si", "Ru", "Ru", "Ru", "Ru", "Ru", "Ru", "Ru", "Ru", "B", "B", "B", "B", "B", "B", "B", "B", "B", "B", "B", "B", "B", "B", "B", "B", "Ru", "Ru", "Ru", "Ru", "Ru", "Ru", "Ru", "Ru", "B", "B", "B", "B", "B", "B", "B", "B", "B", "B", "B", "B", "B", "B", "B", "B", "Ru", "Ru", "Ru", "Ru", "Ru", "Ru", "Ru", "Ru", "B", "B", "B", "B", "B", "B", "B", "B", "B", "B", "B", "B", "B", "B", "B", "B", "Ru", "Ru", "Ru", "Ru", "Ru", "Ru", "Ru", "Ru", "B", "B", "B", "B", "B", "B", "B", "B", "B", "B", "B", "B", "B", "B", "B", "B", "Ru", "Ru", "Ru", "Ru", "Ru", "Ru", "Ru", "Ru", "B", "B", "B", "B", "B", "B", "B", "B"], "cartesian_positions_angstrom": [[2.87, 7.832, -16.339], [6.791, 7.832, -16.339], [6.803, 1.949, -16.296], [6.802, 4.896, -16.304], [6.802, 10.765, -16.3], [2.885, 1.949, -16.284], [2.885, 4.896, -16.296], [2.884, 10.766, -16.294], [4.774, 7.83, -15.432], [0.855, 7.828, -15.432], [0.873, 1.948, -15.389], [0.875, 4.9, -15.395], [0.875, 10.757, -15.392], [4.785, 1.949, -15.372], [4.791, 4.898, -15.377], [4.791, 10.763, -15.376], [6.777, 7.829, -14.455], [2.857, 7.83, -14.452], [6.817, 1.948, -14.396], [6.806, 4.923, -14.394], [6.806, 10.735, -14.388], [2.896, 1.949, -14.365], [2.895, 4.926, -14.366], [2.895, 10.734, -14.363], [0.022, 3.44, -14.022], [0.022, 0.455, -14.019], [0.031, 6.385, -14.025], [0.028, 9.271, -14.018], [3.946, 9.27, -14.013], [3.95, 6.388, -14.014], [3.937, 3.444, -13.938], [3.938, 0.453, -13.938], [1.978, 3.444, -13.139], [1.979, 0.459, -13.141], [5.924, 3.423, -13.133], [5.924, 0.48, -13.131], [5.932, 9.234, -13.137], [2.006, 9.231, -13.13], [5.949, 6.419, -13.128], [2.015, 6.427, -13.126], [3.928, 7.848, -12.039], [7.84, 7.857, -12.025], [7.832, 4.069, -11.887], [7.835, 11.617, -11.878], [3.919, 3.755, -11.711], [3.919, 0.156, -11.71], [6.582, 1.956, -11.292], [1.21, 1.959, -11.184], [3.903, 5.879, -10.517], [3.907, 9.802, -10.508], [7.82, 5.959, -10.422], [7.826, 9.732, -10.408], [3.951, 1.956, -10.098], [1.973, 5.912, -9.067], [5.839, 5.915, -9.065], [1.978, 9.779, -9.058], [5.842, 9.776, -9.056], [6.002, 1.962, -9.011], [1.939, 1.962, -8.928], [5.913, 3.954, -7.665], [5.914, 11.736, -7.66], [1.935, 3.97, -7.636], [1.963, 7.842, -7.64], [5.864, 7.843, -7.635], [1.936, 11.718, -7.631], [3.93, 0.005, -6.264], [3.929, 3.918, -6.267], [3.913, 7.841, -6.238], [-0.004, -0.014, -6.229], [-0.005, 3.938, -6.232], [-0.005, 7.841, -6.253], [3.921, 1.96, -4.852], [3.921, 5.881, -4.852], [3.921, 9.802, -4.852], [0.0, 1.96, -4.852], [0.0, 5.881, -4.852], [0.0, 9.802, -4.852], [5.881, 9.802, -3.465], [5.881, 1.96, -3.465], [5.881, 5.881, -3.465], [1.96, 9.802, -3.465], [1.96, 1.96, -3.465], [1.96, 5.881, -3.465], [5.881, 0.0, -2.079], [5.881, 3.921, -2.079], [5.881, 7.841, -2.079], [1.96, 0.0, -2.079], [1.96, 3.921, -2.079], [1.96, 7.841, -2.079], [0.0, 7.841, -0.693], [0.0, 0.0, -0.693], [0.0, 3.921, -0.693], [3.921, 7.841, -0.693], [3.921, 0.0, -0.693], [3.921, 3.921, -0.693], [0.0, 9.802, 0.693], [0.0, 1.96, 0.693], [0.0, 5.881, 0.693], [3.921, 9.802, 0.693], [3.921, 1.96, 0.693], [3.921, 5.881, 0.693], [1.96, 5.881, 2.079], [1.96, 9.802, 2.079], [1.96, 1.96, 2.079], [5.881, 5.881, 2.079], [5.881, 9.802, 2.079], [5.881, 1.96, 2.079], [1.96, 7.841, 3.465], [1.96, 0.0, 3.465], [1.96, 3.921, 3.465], [5.881, 7.841, 3.465], [5.881, 0.0, 3.465], [5.881, 3.921, 3.465], [3.921, 3.921, 4.852], [3.921, 7.841, 4.852], [3.921, 0.0, 4.852], [7.841, 3.921, 4.852], [7.841, 7.841, 4.852], [7.841, 0.0, 4.852], [3.966, 5.907, 6.246], [3.818, 9.798, 6.243], [3.964, 1.932, 6.251], [7.883, 5.912, 6.232], [7.73, 9.796, 6.244], [7.888, 1.931, 6.258], [2.002, 5.995, 7.632], [1.828, 9.808, 7.63], [5.945, 5.951, 7.639], [5.746, 9.804, 7.652], [2.023, 1.867, 7.667], [5.93, 1.84, 7.664], [2.238, 3.954, 8.831], [6.22, 3.89, 8.838], [5.777, 7.9, 9.144], [1.83, 7.934, 9.139], [1.838, 11.666, 9.151], [5.742, 11.667, 9.162], [4.292, 4.192, 10.272], [0.346, 3.927, 10.292], [7.656, 11.42, 10.623], [3.757, 11.445, 10.623], [7.664, 8.235, 10.629], [3.7, 8.281, 10.634], [5.18, 6.275, 11.291], [1.284, 5.944, 11.325], [1.294, 1.922, 11.327], [5.235, 2.43, 11.797], [7.317, 9.815, 12.46], [3.392, 9.832, 12.469], [3.354, 1.02, 12.578], [7.211, 6.858, 12.594], [7.316, 3.87, 12.624], [3.302, 6.882, 12.623], [7.244, 0.985, 12.634], [3.359, 3.939, 12.668], [1.418, 9.803, 13.336], [5.341, 9.811, 13.336], [5.267, 6.854, 13.45], [1.384, 0.99, 13.478], [5.314, 3.92, 13.491], [1.331, 6.854, 13.5], [5.28, 0.982, 13.502], [1.382, 3.923, 13.535], [0.329, 8.35, 13.796], [4.257, 11.273, 13.803], [0.342, 11.262, 13.808], [4.25, 8.362, 13.808], [4.229, 5.388, 13.882], [0.302, 5.381, 13.89], [0.324, 2.45, 13.914], [4.221, 2.472, 13.945], [6.144, 8.349, 14.81], [2.234, 11.266, 14.816], [2.224, 8.354, 14.815], [6.154, 11.26, 14.823], [6.137, 5.387, 14.859], [2.22, 5.398, 14.878], [2.224, 2.454, 14.893], [6.149, 2.451, 14.903], [0.317, 8.352, 15.73], [4.241, 8.349, 15.73], [0.326, 11.264, 15.736], [4.244, 11.261, 15.736], [4.237, 5.399, 15.784], [0.311, 5.401, 15.787], [0.32, 2.447, 15.805], [4.242, 2.447, 15.811], [1.374, 9.81, 16.201], [5.293, 9.806, 16.202], [1.369, 0.964, 16.23], [5.29, 0.96, 16.233], [1.36, 3.929, 16.25], [5.282, 3.929, 16.248], [1.364, 6.89, 16.218], [5.289, 6.884, 16.211], [7.307, 9.811, 17.13], [3.387, 9.805, 17.132], [7.305, 0.968, 17.157], [3.384, 0.965, 17.155], [7.298, 3.931, 17.171], [3.377, 3.929, 17.172], [7.302, 6.888, 17.142], [3.383, 6.883, 17.142], [1.37, 9.81, 18.064], [5.291, 9.81, 18.065], [1.369, 0.973, 18.083], [5.289, 0.972, 18.084], [1.362, 3.927, 18.095], [5.283, 3.926, 18.094], [1.367, 6.88, 18.071], [5.288, 6.879, 18.069], [0.305, 11.267, 18.54], [4.226, 11.266, 18.54], [0.303, 2.446, 18.541], [4.223, 2.444, 18.541], [0.302, 5.411, 18.534], [4.222, 5.409, 18.533], [0.304, 8.35, 18.528], [4.225, 8.347, 18.528], [2.213, 11.272, 19.47], [6.133, 11.271, 19.47], [2.211, 2.448, 19.466], [6.131, 2.447, 19.466], [2.209, 5.404, 19.46], [6.129, 5.402, 19.459], [2.211, 8.345, 19.458], [6.132, 8.344, 19.458], [0.306, 11.272, 20.399], [4.227, 11.272, 20.4], [0.305, 2.444, 20.394], [4.226, 2.443, 20.395], [0.302, 5.4, 20.386], [4.223, 5.4, 20.387], [0.304, 8.347, 20.385], [4.225, 8.347, 20.386], [1.37, 9.807, 20.858], [5.291, 9.808, 20.861], [1.369, 0.981, 20.858], [5.291, 0.98, 20.861], [1.364, 3.926, 20.838], [5.285, 3.925, 20.839], [1.364, 6.876, 20.838], [5.285, 6.876, 20.839], [7.306, 9.81, 21.79], [3.388, 9.811, 21.791], [7.306, 0.982, 21.789], [3.388, 0.982, 21.79], [7.299, 3.921, 21.761], [3.38, 3.921, 21.761], [7.299, 6.879, 21.762], [3.38, 6.88, 21.762], [1.372, 9.804, 22.713], [5.292, 9.806, 22.725], [1.372, 0.989, 22.713], [5.292, 0.988, 22.725], [1.362, 3.927, 22.685], [5.284, 3.925, 22.69], [1.363, 6.87, 22.686], [5.284, 6.873, 22.69]]}, "structure_relaxed_in_r2scan": {"lattice_angstrom": [[7.841, 0.0, 0.0], [0.0, 11.762, 0.0], [1.344, -2.443, 39.468]], "species": ["B", "B", "B", "B", "B", "B", "B", "B", "Ru", "Ru", "Ru", "Ru", "Ru", "Ru", "Ru", "Ru", "B", "B", "B", "B", "B", "B", "B", "B", "B", "B", "B", "B", "B", "B", "B", "B", "Ru", "Ru", "Ru", "Ru", "Ru", "Ru", "Ru", "Ru", "Si", "Si", "Si", "Si", "Si", "Si", "Si", "Ge", "Ge", "Ge", "Ge", "Ge", "Ge", "Si", "Si", "Si", "Si", "Si", "Si", "Ge", "Ge", "Ge", "Ge", "Ge", "Ge", "Si", "Si", "Si", "Si", "Si", "Si", "Ge", "Ge", "Ge", "Ge", "Ge", "Ge", "Si", "Si", "Si", "Si", "Si", "Si", "Ge", "Ge", "Ge", "Ge", "Ge", "Ge", "Si", "Si", "Si", "Si", "Si", "Si", "Ge", "Ge", "Ge", "Ge", "Ge", "Ge", "Si", "Si", "Si", "Si", "Si", "Si", "Ge", "Ge", "Ge", "Ge", "Ge", "Ge", "Si", "Si", "Si", "Si", "Si", "Si", "Ge", "Ge", "Ge", "Ge", "Ge", "Ge", "Si", "Si", "Si", "Si", "Si", "Si", "Ge", "Ge", "Ge", "Ge", "Ge", "Ge", "Ge", "Si", "Si", "Si", "Si", "Si", "Si", "Ge", "Ge", "Si", "Ru", "Ru", "Ru", "Ru", "Ru", "Ru", "Ru", "Ru", "B", "B", "B", "B", "B", "B", "B", "B", "B", "B", "B", "B", "B", "B", "B", "B", "Ru", "Ru", "Ru", "Ru", "Ru", "Ru", "Ru", "Ru", "B", "B", "B", "B", "B", "B", "B", "B", "B", "B", "B", "B", "B", "B", "B", "B", "Ru", "Ru", "Ru", "Ru", "Ru", "Ru", "Ru", "Ru", "B", "B", "B", "B", "B", "B", "B", "B", "B", "B", "B", "B", "B", "B", "B", "B", "Ru", "Ru", "Ru", "Ru", "Ru", "Ru", "Ru", "Ru", "B", "B", "B", "B", "B", "B", "B", "B", "B", "B", "B", "B", "B", "B", "B", "B", "Ru", "Ru", "Ru", "Ru", "Ru", "Ru", "Ru", "Ru", "B", "B", "B", "B", "B", "B", "B", "B"], "cartesian_positions_angstrom": [[2.895, 7.837, -16.332], [6.816, 7.837, -16.331], [6.834, 1.955, -16.278], [6.832, 4.9, -16.294], [6.832, 10.774, -16.29], [2.915, 1.954, -16.267], [2.912, 4.897, -16.289], [2.912, 10.776, -16.285], [4.797, 7.837, -15.436], [0.874, 7.836, -15.429], [0.919, 1.952, -15.364], [0.909, 4.918, -15.378], [0.909, 10.753, -15.376], [4.83, 1.952, -15.35], [4.828, 4.906, -15.37], [4.828, 10.765, -15.367], [6.794, 7.835, -14.469], [2.877, 7.835, -14.472], [6.843, 1.953, -14.365], [6.832, 4.933, -14.379], [6.833, 10.736, -14.374], [2.925, 1.954, -14.336], [2.929, 4.93, -14.359], [2.93, 10.74, -14.354], [0.025, 3.449, -13.992], [0.026, 0.459, -13.988], [0.045, 6.39, -13.979], [0.046, 9.28, -13.977], [3.966, 9.281, -13.983], [3.966, 6.39, -13.985], [3.947, 3.438, -13.908], [3.948, 0.47, -13.906], [1.969, 3.475, -13.174], [1.971, 0.434, -13.171], [5.916, 3.452, -13.158], [5.916, 0.455, -13.154], [5.91, 9.226, -13.18], [1.991, 9.227, -13.178], [5.91, 6.439, -13.182], [1.99, 6.44, -13.182], [3.931, 7.836, -12.067], [7.851, 7.835, -12.049], [7.831, 4.031, -11.829], [7.832, 11.645, -11.824], [3.926, 3.755, -11.685], [3.927, 0.159, -11.682], [6.57, 1.957, -11.29], [1.22, 1.957, -11.21], [3.893, 5.878, -10.514], [3.888, 9.797, -10.514], [7.808, 5.967, -10.404], [7.804, 9.708, -10.403], [3.926, 1.958, -10.072], [1.958, 5.902, -9.043], [5.826, 5.905, -9.037], [1.954, 9.776, -9.043], [5.822, 9.774, -9.037], [5.99, 1.959, -9.007], [1.909, 1.959, -8.931], [5.903, 3.944, -7.656], [5.9, 11.736, -7.657], [1.924, 3.963, -7.63], [1.966, 7.839, -7.632], [5.862, 7.84, -7.624], [1.922, 11.716, -7.63], [3.92, 0.009, -6.263], [3.921, 3.911, -6.263], [3.912, 7.841, -6.231], [-0.014, -0.018, -6.228], [-0.013, 3.938, -6.228], [-0.005, 7.841, -6.247], [3.921, 1.96, -4.852], [3.921, 5.881, -4.852], [3.921, 9.802, -4.852], [0.0, 1.96, -4.852], [0.0, 5.881, -4.852], [0.0, 9.802, -4.852], [5.881, 9.802, -3.465], [5.881, 1.96, -3.465], [5.881, 5.881, -3.465], [1.96, 9.802, -3.465], [1.96, 1.96, -3.465], [1.96, 5.881, -3.465], [5.881, 0.0, -2.079], [5.881, 3.921, -2.079], [5.881, 7.841, -2.079], [1.96, 0.0, -2.079], [1.96, 3.921, -2.079], [1.96, 7.841, -2.079], [0.0, 7.841, -0.693], [0.0, 0.0, -0.693], [0.0, 3.921, -0.693], [3.921, 7.841, -0.693], [3.921, 0.0, -0.693], [3.921, 3.921, -0.693], [0.0, 9.802, 0.693], [0.0, 1.96, 0.693], [0.0, 5.881, 0.693], [3.921, 9.802, 0.693], [3.921, 1.96, 0.693], [3.921, 5.881, 0.693], [1.96, 5.881, 2.079], [1.96, 9.802, 2.079], [1.96, 1.96, 2.079], [5.881, 5.881, 2.079], [5.881, 9.802, 2.079], [5.881, 1.96, 2.079], [1.96, 7.841, 3.465], [1.96, 0.0, 3.465], [1.96, 3.921, 3.465], [5.881, 7.841, 3.465], [5.881, 0.0, 3.465], [5.881, 3.921, 3.465], [3.921, 3.921, 4.852], [3.921, 7.841, 4.852], [3.921, 0.0, 4.852], [7.841, 3.921, 4.852], [7.841, 7.841, 4.852], [7.841, 0.0, 4.852], [3.942, 5.908, 6.237], [3.812, 9.801, 6.251], [3.944, 1.933, 6.245], [7.86, 5.912, 6.224], [7.725, 9.797, 6.254], [7.863, 1.933, 6.251], [1.978, 5.986, 7.606], [1.822, 9.816, 7.644], [5.914, 5.945, 7.617], [5.736, 9.827, 7.663], [1.995, 1.877, 7.64], [5.904, 1.854, 7.648], [2.183, 3.957, 8.82], [6.193, 3.902, 8.833], [5.77, 7.891, 9.125], [1.828, 7.916, 9.127], [1.804, 11.695, 9.149], [5.712, 11.702, 9.175], [4.23, 4.205, 10.269], [0.295, 3.971, 10.312], [7.625, 11.426, 10.64], [3.711, 11.452, 10.63], [7.626, 8.232, 10.634], [3.685, 8.269, 10.643], [5.198, 6.262, 11.287], [1.306, 6.006, 11.289], [1.318, 1.955, 11.316], [5.247, 2.41, 11.744], [7.298, 9.813, 12.479], [3.386, 9.84, 12.485], [3.363, 1.013, 12.63], [7.205, 6.859, 12.638], [7.298, 3.875, 12.641], [3.309, 6.873, 12.653], [7.241, 1.004, 12.659], [3.354, 3.921, 12.668], [1.452, 9.802, 13.308], [5.374, 9.805, 13.324], [5.276, 6.876, 13.456], [1.396, 0.976, 13.466], [5.342, 3.926, 13.469], [1.346, 6.872, 13.483], [5.304, 0.97, 13.497], [1.413, 3.93, 13.487], [0.354, 8.357, 13.801], [4.294, 11.26, 13.81], [0.373, 11.255, 13.796], [4.277, 8.368, 13.81], [4.249, 5.381, 13.881], [0.332, 5.384, 13.877], [0.35, 2.453, 13.912], [4.254, 2.471, 13.942], [6.176, 8.354, 14.824], [2.263, 11.253, 14.825], [2.252, 8.362, 14.826], [6.188, 11.253, 14.839], [6.16, 5.4, 14.861], [2.246, 5.408, 14.876], [2.252, 2.447, 14.896], [6.176, 2.45, 14.911], [0.336, 8.358, 15.737], [4.256, 8.355, 15.737], [0.345, 11.259, 15.732], [4.264, 11.255, 15.74], [4.253, 5.399, 15.784], [0.329, 5.402, 15.783], [0.34, 2.444, 15.797], [4.261, 2.447, 15.807], [1.398, 9.809, 16.201], [5.317, 9.803, 16.205], [1.396, 0.958, 16.219], [5.32, 0.957, 16.225], [1.385, 3.931, 16.241], [5.307, 3.933, 16.244], [1.388, 6.891, 16.208], [5.31, 6.887, 16.204], [7.329, 9.814, 17.148], [3.407, 9.806, 17.153], [7.329, 0.958, 17.162], [3.408, 0.96, 17.16], [7.32, 3.918, 17.176], [3.398, 3.92, 17.178], [7.321, 6.891, 17.16], [3.402, 6.882, 17.159], [1.398, 9.808, 18.075], [5.32, 9.806, 18.078], [1.396, 0.969, 18.086], [5.317, 0.969, 18.089], [1.387, 3.923, 18.097], [5.308, 3.923, 18.098], [1.394, 6.878, 18.077], [5.314, 6.875, 18.075], [0.333, 11.266, 18.537], [4.255, 11.266, 18.538], [0.328, 2.441, 18.533], [4.249, 2.441, 18.535], [0.323, 5.407, 18.53], [4.242, 5.405, 18.532], [0.331, 8.347, 18.529], [4.252, 8.344, 18.529], [2.247, 11.27, 19.479], [6.167, 11.268, 19.482], [2.244, 2.446, 19.475], [6.165, 2.449, 19.476], [2.239, 5.402, 19.457], [6.159, 5.402, 19.454], [2.246, 8.343, 19.468], [6.166, 8.336, 19.468], [0.332, 11.272, 20.41], [4.252, 11.271, 20.412], [0.327, 2.44, 20.404], [4.249, 2.439, 20.406], [0.32, 5.398, 20.393], [4.243, 5.398, 20.393], [0.33, 8.348, 20.401], [4.25, 8.347, 20.403], [1.398, 9.806, 20.867], [5.318, 9.805, 20.87], [1.397, 0.977, 20.866], [5.317, 0.977, 20.87], [1.384, 3.925, 20.837], [5.305, 3.924, 20.838], [1.384, 6.87, 20.838], [5.306, 6.869, 20.839], [7.325, 9.814, 21.787], [3.405, 9.814, 21.79], [7.325, 0.972, 21.786], [3.405, 0.971, 21.789], [7.315, 3.904, 21.761], [3.395, 3.906, 21.76], [7.314, 6.887, 21.764], [3.394, 6.883, 21.763], [1.394, 9.801, 22.739], [5.314, 9.803, 22.746], [1.394, 0.982, 22.737], [5.314, 0.979, 22.745], [1.383, 3.92, 22.696], [5.303, 3.916, 22.7], [1.383, 6.867, 22.7], [5.303, 6.871, 22.704]]}}, {"contact_face": "(110)", "contact_strains_percent": [3.0, 1.6], "area_angstrom2": 92.2, "formula": "B80Ge49Ru49Si55", "electron_barrier_eV": 0.5, "hole_barrier_eV": 0.54, "interface_energy_J_per_m2": 1.24, "k_mesh": [6, 2, 1], "largest_force_eV_per_angstrom": 0.107, "relaxation_settled": true, "thickest_mixed_layer_angstrom": 1.1, "contact_atoms": 129, "contact_atoms_over_3.6_angstrom_from_the_semiconductors": 77, "structure_from_the_learned_potential": {"lattice_angstrom": [[3.921, 3.921, 0.0], [-11.762, 11.762, 0.0], [-3.374, -0.583, 36.663]], "species": ["B", "B", "B", "B", "B", "B", "B", "B", "Ru", "Ru", "Ru", "Ru", "Ru", "Ru", "Ru", "Ru", "B", "B", "B", "B", "B", "B", "B", "B", "B", "B", "B", "B", "B", "B", "B", "Si", "Ru", "Ru", "Ru", "Ru", "Ru", "Ru", "Ru", "Ru", "B", "Si", "Si", "Si", "Si", "Si", "Ge", "Ge", "Ge", "Ge", "Ge", "Ge", "Ge", "Si", "Si", "Si", "Si", "Si", "Si", "Ge", "Ge", "Ge", "Ge", "Ge", "Ge", "Si", "Si", "Si", "Si", "Si", "Si", "Ge", "Ge", "Ge", "Ge", "Ge", "Ge", "Si", "Si", "Si", "Si", "Si", "Si", "Ge", "Ge", "Ge", "Ge", "Ge", "Ge", "Si", "Si", "Si", "Si", "Si", "Si", "Ge", "Ge", "Ge", "Ge", "Ge", "Ge", "Si", "Si", "Si", "Si", "Si", "Si", "Ge", "Ge", "Ge", "Ge", "Ge", "Ge", "Si", "Si", "Si", "Si", "Si", "Si", "Ge", "Ge", "Ge", "Ge", "Ge", "Ge", "Si", "Si", "Si", "Si", "Si", "Si", "Ge", "Ge", "Ge", "Ge", "Ge", "Ge", "Si", "Ru", "Si", "Si", "Si", "Si", "Si", "Si", "Ru", "Ru", "Ru", "Ru", "Ru", "Ru", "Ru", "Ru", "B", "B", "B", "B", "B", "B", "B", "B", "B", "B", "B", "B", "B", "B", "B", "B", "Ru", "Ru", "Ru", "Ru", "Ru", "Ru", "Ru", "Ru", "B", "B", "B", "B", "B", "B", "B", "B", "B", "B", "B", "B", "B", "B", "B", "B", "Ru", "Ru", "Ru", "Ru", "Ru", "Ru", "Ru", "Ru", "B", "B", "B", "B", "B", "B", "B", "B", "B", "B", "B", "B", "B", "B", "B", "B", "Ru", "Ru", "Ru", "Ru", "Ru", "Ru", "Ru", "Ru", "B", "B", "B", "B", "B", "B", "B", "B"], "cartesian_positions_angstrom": [[-8.96, 9.504, -15.853], [-7.796, 12.288, -15.856], [-4.836, 9.356, -15.826], [-5.991, 6.593, -15.819], [-0.112, 0.705, -15.816], [1.045, 3.475, -15.81], [-1.889, 6.42, -15.799], [-3.037, 3.661, -15.793], [-3.969, 7.361, -15.431], [-7.014, 14.275, -15.422], [-6.935, 10.302, -15.428], [1.844, 5.487, -15.356], [-9.845, 13.273, -15.367], [-1.043, 4.45, -15.348], [-1.074, 8.445, -15.34], [-4.058, 11.374, -15.345], [-6.01, 8.275, -14.956], [-8.898, 11.158, -14.937], [-6.156, 12.34, -14.878], [-3.164, 9.406, -14.861], [-0.239, 6.477, -14.84], [2.706, 3.525, -14.848], [-0.048, 2.367, -14.842], [-2.975, 5.311, -14.786], [-7.817, 10.585, -13.534], [1.052, 1.778, -13.41], [-0.838, 7.516, -13.395], [-6.695, 13.386, -13.416], [2.175, 4.607, -13.382], [-3.765, 10.488, -13.378], [-1.874, 4.862, -13.291], [-4.852, 7.685, -13.298], [-9.828, 11.421, -13.081], [-2.75, 8.527, -13.039], [0.144, 5.46, -13.003], [-0.987, 2.667, -12.962], [-5.841, 11.364, -12.972], [-8.738, 14.324, -12.909], [-3.954, 5.581, -12.88], [-6.907, 8.587, -12.897], [-4.752, 9.493, -12.252], [-3.124, 3.6, -11.992], [-0.021, 0.576, -12.002], [-7.911, 12.134, -11.977], [0.999, 3.472, -11.975], [-6.22, 6.501, -11.738], [-9.054, 9.476, -11.61], [-6.592, 10.117, -10.938], [-3.686, 6.311, -10.485], [0.082, 5.849, -10.457], [-8.121, 13.818, -10.347], [-3.89, 8.905, -10.34], [-0.109, 2.098, -10.264], [-5.983, 13.722, -9.268], [-5.757, 5.918, -9.188], [-1.839, 5.917, -9.048], [1.884, 5.89, -8.939], [1.829, 1.965, -8.898], [-5.638, 9.781, -8.847], [-9.793, 11.685, -7.685], [-1.898, 7.887, -7.677], [-5.871, 11.841, -7.688], [-5.951, 7.775, -7.637], [-1.976, 3.967, -7.622], [1.956, 3.93, -7.55], [-7.877, 7.855, -6.235], [-7.838, 11.754, -6.276], [-0.001, 7.863, -6.23], [-3.913, 7.833, -6.29], [0.028, -0.02, -6.236], [-0.022, 3.929, -6.218], [-7.841, 9.802, -4.852], [-7.841, 13.722, -4.852], [-3.921, 5.881, -4.852], [-3.921, 9.802, -4.852], [0.0, 1.96, -4.852], [0.0, 5.881, -4.852], [-5.881, 5.881, -3.465], [-5.881, 9.802, -3.465], [1.96, 5.881, -3.465], [-1.96, 5.881, -3.465], [-9.802, 9.802, -3.465], [1.96, 1.96, -3.465], [-5.881, 7.841, -2.079], [-5.881, 11.762, -2.079], [-1.96, 3.921, -2.079], [-1.96, 7.841, -2.079], [-9.802, 11.762, -2.079], [1.96, 3.921, -2.079], [0.0, 7.841, -0.693], [-3.921, 7.841, -0.693], [0.0, 0.0, -0.693], [0.0, 3.921, -0.693], [-3.921, 11.762, -0.693], [-7.841, 11.762, -0.693], [-3.921, 5.881, 0.693], [-3.921, 9.802, 0.693], [0.0, 1.96, 0.693], [0.0, 5.881, 0.693], [-7.841, 9.802, 0.693], [-7.841, 13.722, 0.693], [1.96, 5.881, 2.079], [-1.96, 5.881, 2.079], [-9.802, 9.802, 2.079], [1.96, 1.96, 2.079], [-5.881, 5.881, 2.079], [-5.881, 9.802, 2.079], [-1.96, 3.921, 3.465], [-1.96, 7.841, 3.465], [-9.802, 11.762, 3.465], [1.96, 3.921, 3.465], [-5.881, 7.841, 3.465], [-5.881, 11.762, 3.465], [0.0, 0.0, 4.852], [0.0, 3.921, 4.852], [-3.921, 11.762, 4.852], [-7.841, 11.762, 4.852], [0.0, 7.841, 4.852], [-3.921, 7.841, 4.852], [-0.018, 1.983, 6.19], [0.036, 5.874, 6.255], [-7.804, 9.778, 6.252], [-7.878, 13.722, 6.197], [-3.91, 5.885, 6.278], [-3.965, 9.795, 6.323], [-5.912, 13.626, 7.532], [1.909, 1.999, 7.573], [-1.916, 5.848, 7.651], [2.017, 5.838, 7.657], [-1.956, 9.705, 7.709], [-5.936, 9.78, 7.797], [-9.982, 11.728, 8.74], [-1.679, 3.887, 9.012], [2.188, 3.885, 9.038], [-1.776, 7.724, 9.129], [-6.34, 11.982, 9.22], [-6.246, 7.12, 9.656], [-3.89, 8.732, 10.033], [-6.053, 9.528, 10.075], [-8.342, 8.573, 10.559], [-7.606, 15.298, 10.601], [0.002, 3.534, 10.647], [-8.835, 12.39, 10.702], [1.053, 6.406, 10.729], [-3.059, 6.517, 10.913], [1.985, 4.379, 11.584], [-0.969, 7.299, 11.627], [-6.826, 13.231, 11.621], [-2.052, 4.476, 11.66], [-3.824, 10.387, 11.73], [-5.015, 7.431, 11.764], [0.92, 1.58, 11.789], [-7.937, 10.477, 11.894], [-5.878, 11.075, 12.069], [-0.079, 5.23, 12.085], [-8.84, 14.084, 12.079], [-4.341, 5.346, 12.119], [-1.164, 2.439, 12.1], [-2.954, 8.319, 12.143], [-6.944, 8.475, 12.169], [-9.96, 11.293, 12.162], [-1.888, 7.644, 13.558], [1.03, 4.678, 13.539], [-1.728, 3.516, 13.552], [-7.765, 13.504, 13.547], [-4.819, 10.623, 13.592], [-4.646, 6.463, 13.6], [-10.53, 12.35, 13.61], [-7.562, 9.442, 13.654], [-0.878, 1.542, 14.049], [-0.925, 5.547, 14.057], [-3.793, 4.502, 14.078], [-3.835, 8.525, 14.086], [-6.695, 7.477, 14.106], [-9.685, 10.368, 14.083], [2.062, 2.628, 14.1], [-6.732, 11.476, 14.148], [-2.991, 6.528, 14.517], [-0.058, 3.569, 14.5], [1.089, 6.332, 14.513], [-8.857, 12.404, 14.52], [-1.833, 9.286, 14.548], [-7.72, 15.162, 14.536], [-5.896, 9.49, 14.56], [-4.75, 12.245, 14.568], [-3.538, 7.576, 16.021], [-6.472, 10.526, 16.042], [-9.432, 13.45, 16.007], [-0.618, 4.622, 15.998], [-4.695, 4.804, 16.024], [-7.622, 7.756, 16.045], [-10.591, 10.682, 16.019], [-1.776, 1.859, 16.003], [-2.679, 5.605, 16.479], [-5.607, 8.551, 16.495], [-8.572, 11.475, 16.457], [0.243, 2.654, 16.457], [-2.739, 9.596, 16.499], [-5.671, 12.546, 16.513], [3.122, 3.706, 16.479], [0.18, 6.64, 16.472], [-4.644, 6.465, 16.955], [-7.582, 9.413, 16.955], [-10.545, 12.34, 16.928], [-1.723, 3.516, 16.937], [-1.885, 7.617, 16.956], [-4.815, 10.564, 16.962], [-7.776, 13.49, 16.936], [1.038, 4.669, 16.935], [-2.442, 8.667, 18.443], [-5.39, 11.609, 18.439], [-8.346, 14.536, 18.413], [0.486, 5.719, 18.425], [-3.593, 5.9, 18.439], [-6.533, 8.839, 18.435], [-9.496, 11.767, 18.407], [-0.67, 2.954, 18.42], [-1.579, 6.694, 18.906], [-4.531, 9.628, 18.889], [-7.488, 12.555, 18.865], [1.347, 3.747, 18.887], [-5.556, 6.766, 18.912], [-8.502, 9.713, 18.898], [0.291, 0.868, 18.867], [-2.636, 3.815, 18.899], [-3.54, 7.556, 19.376], [-6.498, 10.495, 19.359], [-9.455, 13.421, 19.328], [-0.616, 4.609, 19.364], [-4.706, 4.79, 19.377], [-7.649, 7.733, 19.346], [-10.605, 10.658, 19.321], [-1.778, 1.846, 19.354]]}, "structure_relaxed_in_r2scan": {"lattice_angstrom": [[3.921, 3.921, 0.0], [-11.762, 11.762, 0.0], [-3.375, -0.549, 36.674]], "species": ["B", "B", "B", "B", "B", "B", "B", "B", "Ru", "Ru", "Ru", "Ru", "Ru", "Ru", "Ru", "Ru", "B", "B", "B", "B", "B", "B", "B", "B", "B", "B", "B", "B", "B", "B", "B", "Si", "Ru", "Ru", "Ru", "Ru", "Ru", "Ru", "Ru", "Ru", "B", "Si", "Si", "Si", "Si", "Si", "Ge", "Ge", "Ge", "Ge", "Ge", "Ge", "Ge", "Si", "Si", "Si", "Si", "Si", "Si", "Ge", "Ge", "Ge", "Ge", "Ge", "Ge", "Si", "Si", "Si", "Si", "Si", "Si", "Ge", "Ge", "Ge", "Ge", "Ge", "Ge", "Si", "Si", "Si", "Si", "Si", "Si", "Ge", "Ge", "Ge", "Ge", "Ge", "Ge", "Si", "Si", "Si", "Si", "Si", "Si", "Ge", "Ge", "Ge", "Ge", "Ge", "Ge", "Si", "Si", "Si", "Si", "Si", "Si", "Ge", "Ge", "Ge", "Ge", "Ge", "Ge", "Si", "Si", "Si", "Si", "Si", "Si", "Ge", "Ge", "Ge", "Ge", "Ge", "Ge", "Si", "Si", "Si", "Si", "Si", "Si", "Ge", "Ge", "Ge", "Ge", "Ge", "Ge", "Si", "Ru", "Si", "Si", "Si", "Si", "Si", "Si", "Ru", "Ru", "Ru", "Ru", "Ru", "Ru", "Ru", "Ru", "B", "B", "B", "B", "B", "B", "B", "B", "B", "B", "B", "B", "B", "B", "B", "B", "Ru", "Ru", "Ru", "Ru", "Ru", "Ru", "Ru", "Ru", "B", "B", "B", "B", "B", "B", "B", "B", "B", "B", "B", "B", "B", "B", "B", "B", "Ru", "Ru", "Ru", "Ru", "Ru", "Ru", "Ru", "Ru", "B", "B", "B", "B", "B", "B", "B", "B", "B", "B", "B", "B", "B", "B", "B", "B", "Ru", "Ru", "Ru", "Ru", "Ru", "Ru", "Ru", "Ru", "B", "B", "B", "B", "B", "B", "B", "B"], "cartesian_positions_angstrom": [[-8.964, 9.486, -15.849], [-7.801, 12.269, -15.854], [-4.836, 9.334, -15.829], [-6.004, 6.576, -15.817], [-0.126, 0.68, -15.814], [1.035, 3.445, -15.817], [-1.888, 6.402, -15.809], [-3.039, 3.644, -15.802], [-3.977, 7.353, -15.434], [-7.015, 14.245, -15.435], [-6.932, 10.292, -15.425], [1.829, 5.451, -15.363], [-9.852, 13.252, -15.36], [-1.044, 4.436, -15.36], [-1.064, 8.422, -15.379], [-4.073, 11.352, -15.333], [-6.01, 8.259, -14.937], [-8.899, 11.135, -14.942], [-6.177, 12.336, -14.87], [-3.157, 9.391, -14.867], [-0.246, 6.472, -14.844], [2.705, 3.5, -14.849], [-0.053, 2.346, -14.853], [-2.97, 5.295, -14.804], [-7.816, 10.642, -13.535], [1.036, 1.77, -13.407], [-0.827, 7.492, -13.406], [-6.669, 13.379, -13.402], [2.158, 4.58, -13.393], [-3.773, 10.495, -13.373], [-1.889, 4.86, -13.312], [-4.805, 7.716, -13.286], [-9.828, 11.429, -13.1], [-2.696, 8.504, -13.07], [0.165, 5.438, -13.001], [-1.028, 2.661, -12.996], [-5.846, 11.387, -12.964], [-8.757, 14.312, -12.885], [-3.952, 5.58, -12.907], [-6.863, 8.568, -12.91], [-4.74, 9.518, -12.215], [-3.132, 3.612, -11.989], [-0.026, 0.586, -12.003], [-7.941, 12.108, -11.907], [0.959, 3.453, -11.965], [-6.211, 6.472, -11.816], [-9.023, 9.51, -11.575], [-6.632, 10.132, -10.946], [-3.733, 6.411, -10.506], [0.083, 5.842, -10.458], [-8.11, 13.815, -10.318], [-3.86, 8.989, -10.273], [-0.069, 2.07, -10.219], [-5.982, 13.723, -9.252], [-5.739, 5.884, -9.118], [-1.881, 5.907, -9.065], [1.89, 5.904, -8.948], [1.86, 1.972, -8.852], [-5.641, 9.79, -8.833], [-9.773, 11.682, -7.676], [-1.888, 7.846, -7.64], [-5.878, 11.848, -7.673], [-5.962, 7.777, -7.62], [-1.984, 3.967, -7.624], [1.96, 3.957, -7.547], [-7.883, 7.854, -6.223], [-7.831, 11.757, -6.259], [0.012, 7.853, -6.208], [-3.92, 7.834, -6.282], [0.035, -0.021, -6.238], [-0.022, 3.934, -6.223], [-7.841, 9.802, -4.852], [-7.841, 13.722, -4.852], [-3.921, 5.881, -4.852], [-3.921, 9.802, -4.852], [0.0, 1.96, -4.852], [0.0, 5.881, -4.852], [-5.881, 5.881, -3.465], [-5.881, 9.802, -3.465], [1.96, 5.881, -3.465], [-1.96, 5.881, -3.465], [-9.802, 9.802, -3.465], [1.96, 1.96, -3.465], [-5.881, 7.841, -2.079], [-5.881, 11.762, -2.079], [-1.96, 3.921, -2.079], [-1.96, 7.841, -2.079], [-9.802, 11.762, -2.079], [1.96, 3.921, -2.079], [0.0, 7.841, -0.693], [-3.921, 7.841, -0.693], [0.0, 0.0, -0.693], [0.0, 3.921, -0.693], [-3.921, 11.762, -0.693], [-7.841, 11.762, -0.693], [-3.921, 5.881, 0.693], [-3.921, 9.802, 0.693], [0.0, 1.96, 0.693], [0.0, 5.881, 0.693], [-7.841, 9.802, 0.693], [-7.841, 13.722, 0.693], [1.96, 5.881, 2.079], [-1.96, 5.881, 2.079], [-9.802, 9.802, 2.079], [1.96, 1.96, 2.079], [-5.881, 5.881, 2.079], [-5.881, 9.802, 2.079], [-1.96, 3.921, 3.465], [-1.96, 7.841, 3.465], [-9.802, 11.762, 3.465], [1.96, 3.921, 3.465], [-5.881, 7.841, 3.465], [-5.881, 11.762, 3.465], [0.0, 0.0, 4.852], [0.0, 3.921, 4.852], [-3.921, 11.762, 4.852], [-7.841, 11.762, 4.852], [0.0, 7.841, 4.852], [-3.921, 7.841, 4.852], [-0.022, 1.981, 6.184], [0.034, 5.871, 6.251], [-7.812, 9.778, 6.247], [-7.886, 13.722, 6.197], [-3.908, 5.887, 6.278], [-3.959, 9.786, 6.319], [-5.922, 13.604, 7.524], [1.897, 1.984, 7.573], [-1.916, 5.867, 7.645], [2.017, 5.831, 7.653], [-1.945, 9.708, 7.721], [-5.934, 9.749, 7.768], [-9.946, 11.71, 8.738], [-1.643, 3.906, 8.99], [2.247, 3.873, 9.035], [-1.706, 7.725, 9.143], [-6.376, 11.982, 9.251], [-6.304, 7.118, 9.673], [-3.906, 8.76, 9.993], [-6.083, 9.536, 10.034], [-8.373, 8.568, 10.585], [-7.591, 15.307, 10.582], [-0.011, 3.518, 10.663], [-8.852, 12.384, 10.726], [1.028, 6.413, 10.695], [-3.085, 6.523, 10.82], [1.964, 4.38, 11.561], [-0.979, 7.29, 11.637], [-6.818, 13.224, 11.603], [-2.08, 4.491, 11.656], [-3.845, 10.372, 11.727], [-5.018, 7.439, 11.745], [0.925, 1.578, 11.799], [-7.931, 10.473, 11.915], [-5.88, 11.068, 12.048], [-0.084, 5.233, 12.086], [-8.838, 14.071, 12.081], [-4.35, 5.37, 12.106], [-1.173, 2.437, 12.082], [-2.965, 8.3, 12.129], [-6.966, 8.481, 12.165], [-9.961, 11.297, 12.169], [-1.902, 7.664, 13.548], [1.033, 4.686, 13.532], [-1.714, 3.508, 13.54], [-7.759, 13.512, 13.553], [-4.817, 10.635, 13.583], [-4.644, 6.477, 13.59], [-10.509, 12.354, 13.614], [-7.534, 9.444, 13.647], [-0.882, 1.546, 14.036], [-0.918, 5.564, 14.048], [-3.789, 4.513, 14.063], [-3.832, 8.528, 14.099], [-6.682, 7.489, 14.123], [-9.677, 10.366, 14.092], [2.082, 2.647, 14.105], [-6.707, 11.483, 14.16], [-2.988, 6.54, 14.514], [-0.056, 3.586, 14.486], [1.094, 6.342, 14.505], [-8.846, 12.42, 14.517], [-1.822, 9.303, 14.548], [-7.707, 15.173, 14.536], [-5.88, 9.507, 14.56], [-4.732, 12.254, 14.559], [-3.532, 7.587, 16.02], [-6.462, 10.546, 16.041], [-9.423, 13.466, 16.005], [-0.613, 4.635, 15.986], [-4.688, 4.814, 16.016], [-7.613, 7.768, 16.043], [-10.59, 10.694, 16.029], [-1.773, 1.866, 16.0], [-2.678, 5.625, 16.48], [-5.605, 8.579, 16.506], [-8.571, 11.497, 16.481], [0.239, 2.673, 16.449], [-2.723, 9.6, 16.501], [-5.652, 12.559, 16.51], [3.139, 3.712, 16.493], [0.193, 6.642, 16.466], [-4.632, 6.478, 16.953], [-7.571, 9.427, 16.959], [-10.543, 12.357, 16.929], [-1.718, 3.527, 16.934], [-1.874, 7.63, 16.955], [-4.809, 10.588, 16.967], [-7.771, 13.504, 16.945], [1.041, 4.681, 16.932], [-2.435, 8.68, 18.441], [-5.389, 11.621, 18.445], [-8.347, 14.549, 18.423], [0.486, 5.726, 18.424], [-3.59, 5.912, 18.437], [-6.538, 8.858, 18.442], [-9.499, 11.784, 18.414], [-0.672, 2.965, 18.42], [-1.58, 6.718, 18.908], [-4.541, 9.652, 18.897], [-7.497, 12.58, 18.885], [1.336, 3.766, 18.892], [-5.546, 6.772, 18.904], [-8.502, 9.721, 18.899], [0.298, 0.868, 18.867], [-2.636, 3.812, 18.888], [-3.532, 7.576, 19.371], [-6.501, 10.514, 19.376], [-9.462, 13.438, 19.338], [-0.619, 4.621, 19.37], [-4.697, 4.808, 19.381], [-7.65, 7.752, 19.353], [-10.609, 10.673, 19.335], [-1.777, 1.857, 19.359]]}}], "notes_on_the_results": {"notes": ["in 1 of its 4 cells the two crystals have mixed, so the interface isn't abrupt: the barrier there is that of the mixed layer found, and not of the contact's own crystal and face, and the interface energy includes the heat of that reaction, as far as this thin cell and short search let it go", "the search could add or remove atoms at the chemical potentials given, as if from a reservoir, and the interface energy includes what that gained; had the two crystals been their only source, with pure elements left over, the same cells would give 1.62 J/m², or less if those elements reacted in turn"]}, "run_times": ["structure search with the learned potential PET-MAD, 7 runs (113 to 259 atoms): 750 to 1,530 s each on 16 vCPUs (AMD EPYC, Intel Xeon).", "r²SCAN relaxation in our DFT code, 4 runs (208 to 259 atoms): 348 to 633 s each on 16 vCPUs (AMD EPYC, Intel Xeon).", "r²SCAN single point in our DFT code (256 atoms): 372 s on 60 vCPUs (AMD EPYC).", "r²SCAN single point in our DFT code (208 atoms): 199 s on 16 vCPUs (AMD EPYC).", "r²SCAN single point in our DFT code, 2 runs (233 to 259 atoms): 134 to 149 s each on 60 vCPUs (AMD EPYC, Intel Xeon)."]}